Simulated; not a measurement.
{"formula": "Cr2Te2Se", "space_group": "R-3m", "property": "band gap and magnetic moments under pressure", "method": {"name": "r²SCAN+rVV10, from cells of slightly less and more volume with the shape and atoms relaxed, at 0 K", "program": "dft", "known_error": "In our tests of r²SCAN on nine mostly stiff crystals without moments, the gap's dE/d ln V was on average 1.0 eV from the measured one and its dE/dP 7 meV per GPa, though a soft crystal's error per GPa can be many times that, and those tests say nothing of a magnet's slopes."}, "notes": ["Its molecules, chains or layers are only weakly bound to one another, so the modulus, and any slope per GPa, is rough.", "The slopes leave out spin–orbit coupling, which can change them.", "The remaining notes are on the crystal's structure and ground state.", "Without a U, the gap in r²SCAN+rVV10 of a compound with moments on an open d shell can be several times too narrow.", "With spin–orbit coupling a gap in r²SCAN+rVV10 is usually too narrow, so it needn't be nearer the real one than the gap without.", "r²SCAN+rVV10 can choose the wrong magnetic order, or give one to a crystal that really has none."], "structure": {"cell": {"a": 3.802, "c": 28.429}, "sites": [["Cr", "6c", 0, 0, 0.3864], ["Te", "6c", 0, 0, 0.2259], ["Se", "3a", 0, 0, 0]], "relaxed_in": "r²SCAN+rVV10", "starting_structure": "a calculated one from the Alexandria database"}, "values": {"gap_slope_with_pressure_meV_per_GPa": -144, "gap_slope_with_log_volume_eV": 4.61, "least_direct_gap_slope_with_log_volume_eV": 2.63, "log_moment_slope_with_log_volume": 0.21, "hydrostatic_bulk_modulus_GPa": 32.0}, "ground_state": {"method": "r²SCAN+rVV10", "program": "dft", "energy_above_hull_meV_per_atom": 52, "band_gap_eV": 0.48, "band_gap_with_spin_orbit_eV": 0.26, "magnetic_order": "antiferromagnetic"}, "notes_on_the_results": {"notes": ["With 2% less and more volume (steps of 0.02 in ln V), and the shape and atoms relaxed, in the same magnetic order, the pressure changes by +0.71 and −0.57 GPa, which is a bulk modulus of 32.0 GPa. Each 1% of volume changes a by 0.13% and c by 0.74%.", "The r²SCAN+rVV10 gap changes by −95 meV when squeezed and by +90 meV when stretched, so dE/d ln V is 4.61 eV and dE/dP is −143.8 meV per GPa.", "The least direct gap changes by −55 meV when squeezed and by +51 meV when stretched, so its dE/d ln V is 2.63 eV and its dE/dP is −82.3 meV per GPa.", "The integral of the spin density's size, which is 1.56 μB per atom, changes by −0.43% when squeezed and by +0.40% when stretched, so d ln m/d ln V is 0.21."]}, "run_times": {"this_property": ["r²SCAN+rVV10 relaxation in a fixed cell, 5 runs (5 atoms, 432 k-points, spin-polarised): from 17 s (2 steps) to 25 s (4 steps) on 16 vCPUs (Intel Xeon), summing to 1.9 min.", "r²SCAN+rVV10 single point with band energies, 3 runs (5 atoms, 432 k-points, bands at 43 k-points, spin-polarised): 31 to 33 s each on 4 vCPUs (Intel Xeon), summing to 96 s.", "Together these used 36 vCPU-minutes."]}}